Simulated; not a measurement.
{"formula": "Ga2Te2Se", "space_group": "Cc", "property": "effective masses", "method": {"name": "r²SCAN+rVV10 without spin–orbit coupling or phonons, as the bare bands' conductivity masses, averaged over each edge's carriers at 300 K", "program": "The DFT code and BoltzTraP2 26.3.1", "known_error": "In our tests against HSE06 with spin–orbit coupling, r²SCAN's mean masses were 8% off for the electrons of 12 semiconductors and 13% off for the holes of nine, which were mostly too light."}, "notes": ["A carrier's mass is the harmonic mean over directions.", "The distance to the next band is the least at one k-point, among the states within 0.1 eV of the edge.", "Spin–orbit coupling on its heavy atoms can change the masses markedly.", "The remaining notes are on the crystal's structure and ground state.", "Without spin–orbit coupling, a narrow gap in r²SCAN+rVV10 of a compound of Sb, Te, Hg or Tl can be too wide as well as too narrow."], "values": {"electron_mass_mₑ": 0.19, "electron_masses_by_direction_mₑ": {"at 4° from the normal to the ab plane": 0.15, "along b": 0.21, "at 4° from a": 0.26}, "electron_density_of_states_mass_mₑ": 0.18, "effective_density_of_conduction_states_at_300_K_per_cm3": 1.9e+18, "conduction_bottom_at": "Γ", "distance_to_the_next_conduction_band_eV": 0.3, "hole_mass_mₑ": 0.53, "hole_masses_by_direction_mₑ": {"at 10° from c": 0.22, "at 10° from the normal to the bc plane": 1.2, "along b": 3.3}, "hole_density_of_states_mass_mₑ": 0.97, "effective_density_of_valence_states_at_300_K_per_cm3": 2.4e+19, "valence_top_at": "Γ", "distance_to_the_next_valence_band_eV": 0.38}, "structure": {"cell": {"a": 12.319, "b": 7.003, "c": 7.669, "beta": 119.77}, "sites": [["Ga", "4a", 0, 0.078, 0], ["Ga", "4a", 0.1539, 0.4163, 0.4777], ["Te", "4a", 0.2122, 0.0864, 0.6356], ["Te", "4a", 0.3609, 0.3778, 0.1048], ["Se", "4a", 0.0268, 0.4186, 0.1053]], "relaxed_in": "r²SCAN+rVV10", "starting_structure": "a calculated one from the Open Quantum Materials Database"}, "ground_state": {"method": "r²SCAN+rVV10", "program": "dft", "energy_above_hull_meV_per_atom": 35, "magnetic_order": "none"}, "notes_on_the_results": {"notes": ["The remaining notes are on the crystal's structure and ground state.", "Another structure of this formula, one from OQMD in space group Cc too but with its atoms arranged differently, lies 20 meV per atom below the crystal."]}, "run_times": {"this_property": ["r²SCAN+rVV10 single point with band energies, 6 runs (10 atoms, 100 k-points): from 13 s (bands at 37 k-points) to 33 s (bands at 320 k-points) on 16 vCPUs (AMD EPYC), summing to 2.5 min.", "BoltzTraP2, band interpolation and Boltzmann transport (10 atoms, 4 bands, 610 irreducible k-points): 34 s on 4 vCPUs (AMD EPYC).", "Together these used 41 vCPU-minutes."]}}